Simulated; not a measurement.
{"formula": "LaVI5O16", "space_group": "P2_1/c", "property": "a calculation that gave no result", "of": "relaxed structure and ground state", "method": {"name": "rev-vdW-DF2", "program": "VASP 6.6.1", "in_general": "The crystal is relaxed with density functional theory in VASP, a plane-wave PAW code, using rev-vdW-DF2, a nonlocal van der Waals functional, with spin. DFT starts from a learned potential's guess (PET-MAD or PET-OMat) where that lies near the starting structure, and from the starting structure too where the guess goes far. A few collinear magnetic orders are tried wherever a moment survives, and the relaxation keeps the starting symmetry unless such an order lowers it. All this is at 0 K, for perfectly ordered crystals, without zero-point energy, spin–orbit coupling or a Hubbard U. VASP gives the energies, forces and stresses, and our own optimiser moves the atoms and the cell, with the stress corrected for the finite cutoff."}, "notes": ["Its times may leave out other runs that it had begun."], "structure": {"relaxed_in": null, "starting_structure": "a measured one from the Crystallography Open Database", "before_relaxation": {"space_group": "P2_1/c", "cell": {"a": 7.562, "b": 18.102, "c": 12.624, "beta": 124.26}, "sites": [["La", "4e", 0.0119, 0.2338, 0.2602], ["V", "4e", 0.4961, 0.5013, 0.7682], ["I", "4e", 0.0297, 0.5051, 0.2408], ["I", "4e", 0.1288, 0.6293, 0.5518], ["I", "4e", 0.3129, 0.3264, 0.1024], ["I", "4e", 0.3457, 0.6629, 0.0658], ["I", "4e", 0.4579, 0.1247, 0.0631], ["O", "4e", 0.0091, 0.0928, 0.2105], ["O", "4e", 0.0487, 0.1763, 0.4525], ["O", "4e", 0.0943, 0.0515, 0.8741], ["O", "4e", 0.1725, 0.6612, 0.8931], ["O", "4e", 0.2021, 0.6964, 0.4763], ["O", "4e", 0.2177, 0.6822, 0.6935], ["O", "4e", 0.25, 0.1943, 0.9741], ["O", "4e", 0.267, 0.2214, 0.7094], ["O", "4e", 0.2819, 0.0786, 0.6346], ["O", "4e", 0.3116, 0.5223, 0.3], ["O", "4e", 0.318, 0.5646, 0.0859], ["O", "4e", 0.3306, 0.5186, 0.8061], ["O", "4e", 0.3479, 0.0881, 0.1507], ["O", "4e", 0.3518, 0.6863, 0.3128], ["O", "4e", 0.359, 0.57, 0.6107], ["O", "4e", 0.3959, 0.1667, 0.412]]}}, "notes_on_the_results": {"notes": ["It was stopped before it finished."]}, "run_times": {"this_calculation": ["The learned potential PET-OMat, first guess at the structure, which DFT may not use (92 atoms): 17 s on 4 vCPUs (Intel Xeon).", "VASP, rev-vdW-DF2 single point, 10 runs (92 atoms): from 32 min (6 k-points, spin-polarised, light settings) to 3.1 h (32 k-points, spin-polarised) on 32 vCPUs, summing to 14 h.", "The learned potential PET-OMat, finite-difference Hessian to precondition DFT's relaxation, 3 runs (92 atoms): 46 to 60 s each on 4 vCPUs (AMD EPYC), summing to 2.8 min.", "VASP, rev-vdW-DF2 relaxation, 3 runs (92 atoms, spin-polarised): from 71 min (4 k-points, 3 steps) to 3.8 h (8 k-points, 5 steps) on 32 vCPUs, summing to 8.7 h.", "VASP, rev-vdW-DF2 single point with band energies, unfinished (92 atoms, 16 k-points, spin-polarised): 10 h on 32 vCPUs (AMD EPYC).", "Together these used 1039 vCPU-hours."]}}